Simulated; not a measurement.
{"formula": "CaTi2O5", "space_group": "Pbam", "property": "refractive index and optical absorption", "method": {"name": "r²SCAN by independent particles, moved to HSE06's gap, without excitons, local fields, phonons or spin–orbit coupling", "program": "dft", "known_error": "In our tests on 54 crystals with direct gaps over 1.2 eV, it missed the refractive index measured below the gap by 3% on average, while Abbe numbers were about a quarter too high, and absorption near the edge was often only half the measured."}, "notes": ["The onsets share the error of HSE06's gap. In our tests on 35 oxides of early transition metals to which it gave over 4 eV, HSE06's gap was always wider than the measured one, mostly an edge of absorption, by 1.0 eV on average.", "The remaining notes are on the crystal's structure and ground state.", "In a wide-gap oxide of Ti, V, Nb, Ta, Mo or W, the gap in r²SCAN is typically 0 to 15% below the measured edge of absorption, by our tests."], "structure": {"cell": {"a": 7.559, "b": 8.531, "c": 5.854}, "sites": [["Ca", "4g", 0.1362, 0.3353, 0], ["Ti", "4e", 0, 0, 0.2407], ["Ti", "4h", 0.1152, 0.6424, 0.5], ["O", "4f", 0, 0.5, 0.2871], ["O", "4g", 0.1566, 0.0564, 0], ["O", "4h", 0.1585, 0.0742, 0.5], ["O", "8i", 0.1046, 0.7946, 0.2606]], "relaxed_in": "r²SCAN", "starting_structure": "a guess, made by putting other elements into another crystal's structure, and relaxing or resizing it with learned potentials"}, "values": {"refractive_index_at_long_wavelengths": 2.12, "electronic_permittivity": 4.51, "refractive_index_at_589_nm": 2.19, "refractive_index_at_589_nm_by_polarisation": {"along a": 2.09, "along b": 2.28, "along c": 2.18}, "birefringence_at_long_wavelengths": 0.163, "birefringence_at_589_nm": 0.188, "abbe_number": 25, "onset_of_direct_absorption_at_1_per_μm_eV": 4.39, "onset_above_band_gap_eV": 0.1, "onset_of_direct_absorption_at_10_per_μm_eV": 4.88, "direct_absorption_at_589_nm_per_μm": 0, "efficiency_of_an_ideal_solar_cell_0.5_μm_thick_by_direct_absorption_percent": 0.0}, "ground_state": {"method": "r²SCAN", "program": "dft", "energy_above_hull_meV_per_atom": 0, "magnetic_order": "none"}, "notes_on_the_results": {"notes": ["Every transition is moved up by 1.21 eV, which makes the least direct gap 4.35 eV, as in HSE06. The band gap in HSE06 is 4.29 eV, and without phonons nothing is absorbed between the two.", "The transition across r²SCAN's least direct gap, at Γ, is forbidden or nearly so: its Kane energy 2|p|²/m is under 0.01 eV. The first transition at that point whose mean Kane energy is 1 eV or more lies 0.62 eV higher.", "Some polarisation reaches 1 per μm at 4.37 eV, and at 4.79 eV all of them do, a spread of 0.42 eV. By axis, it is first reached at 4.79 eV along a, 4.42 eV along b and 4.37 eV along c. In between, the strongest absorption falls back to 1.4 per μm, at 4.62 eV.", "Up to 11 eV, the mean ε₂, smoothed, has peaks of 6.3 at 6.0 eV and 5.7 at 8.3 eV."]}, "run_times": {"this_property": ["HSE06 single point with band energies (32 atoms, 16 k-points, bands at 4 k-points): 34 s on 16 vCPUs (AMD EPYC).", "r²SCAN single point with independent-particle optics, 2 runs (32 atoms, 48 k-points): 72 s (1 k-point for the optics, 108 empty bands) and 13 min (146 empty bands) on 4 vCPUs.", "Together these used 64 vCPU-minutes."]}}